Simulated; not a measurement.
{"formula": "Ag3PO4", "space_group": "P-43n", "property": "surface energy and band edges", "of": {"face": "(2 1 1)", "terminations": ["2 O, with Ag at 0.12 Å beneath it as cut", "O, with Ag at 0.85 Å beneath it as cut"]}, "method": {"name": "r²SCAN on a slab, with HSE06 for the band edges that are marked so", "program": "dft", "known_error": "In our tests on ten faces, ionisation energies were on average 0.4 eV off in HSE06 and 0.8 in r²SCAN, and up to 1.1 and 1.7 too low (MgO), and seven faces' affinities 0.3 and 0.4 eV off on average, and up to 0.9 and 1.2; the surface energy is untested."}, "notes": ["The band edges are the crystal's own, and leave out the face's states in the gap, which either side may hold.", "The cut breaks 18.0 Ag–O (2.38 Å) and 4.5 Ag–Ag (3.01 Å) bonds per nm², for the two new faces together.", "The slab's two sides differ, so its energy and stress are their means, and any pair of numbers is in the order of the terminations.", "The slab is bare and stoichiometric. A learned potential (PET-OMat) chose its cut and starting positions, from which r²SCAN relaxed it, with its middle held. A reconstruction may have been missed.", "The remaining notes are on the crystal's structure and ground state.", "A real form can lie above another if it is made at high pressure or temperature. DFT can also misrank two forms, as r²SCAN puts rutile above anatase, and hcp Co above bcc.", "r²SCAN puts Cu's and Ag's filled d levels too high, so such a compound's gap is typically 0.8 to 1.5 eV too narrow, and can close."], "caution": "Some of these results are doubtful; see the notes after them.", "values": {"mean_surface_energy_J_per_m2": 0.54, "ionisation_energy_eV": [6.42, 6.47], "electron_affinity_eV": [5.83, 5.87], "ionisation_energy_hse06_eV": [7.24, 7.31], "electron_affinity_hse06_eV": [5.47, 5.54], "filled_surface_states_above_valence_top_eV": 0.17, "mean_tensile_surface_stress_averaged_over_directions_N_per_m": 0.3, "outer_atoms_move_out_from_slab_middle_A": [{"O": {"least": -0.21, "greatest": 0.14}}, {"O": -0.37}]}, "structure": {"cell": {"a": 6.019}, "sites": [["Ag", "6c", 0.25, 0.5, 0], ["P", "2a", 0, 0, 0], ["O", "8e", 0.1488, 0.1488, 0.1488]], "relaxed_in": "r²SCAN", "starting_structure": "a measured one from the Crystallography Open Database", "slab": {"atoms": 128, "thickness_A": 19.7, "surface_cell": {"a": 8.51, "b": 10.43, "gamma": 90.0}}}, "ground_state": {"method": "r²SCAN", "program": "dft", "energy_above_hull_meV_per_atom": 12, "magnetic_order": "none"}, "notes_on_the_results": {"notes": ["Relaxing moves O atoms by up to 1.1 Å, so the values are of a face that has rearranged, and may no longer end as it was cut.", "Relaxed in a learned potential, the crystal itself gains a little by distorting, which may have lowered this surface energy by up to 0.05 J/m².", "The surface stress isn't converged with thickness: a thinner slab gives 0.0 N/m.", "The remaining notes are on the crystal's structure and ground state.", "The crystal lies 12 meV per atom above another structure of this formula, one built by analogy with a form of Ag₃VO₄, in space group C2/c."]}, "run_times": {"this_property": ["The learned potential PET-OMat, first guess at the structure, which DFT may not use (16 atoms): 10 s on 4 vCPUs (Intel Xeon).", "The learned potential PET-OMat, screening and relaxations of candidate slabs, 4 runs (at most 128 atoms): from 2.1 min (1 face) to 7.9 min (8 faces) on 16 vCPUs, summing to 20 min.", "r²SCAN relaxation in a fixed cell, 6 runs (cell with vacuum): from 5.0 min (64 atoms, 9 k-points, 6 steps) to 41 min (128 atoms, 9 k-points, 7 steps) on 16 vCPUs (AMD EPYC), summing to 1.9 h.", "r²SCAN single point, 11 runs: from 55 s (80 atoms, 4 k-points, cell with vacuum) to 15 min (80 atoms, 49 k-points, cell with vacuum) on 16 vCPUs (AMD EPYC), summing to 60 min.", "r²SCAN single point, 6 runs: from 21 s (16 atoms, 160 k-points) to 2.1 min (16 atoms, 931 k-points) on 4 vCPUs (AMD EPYC), summing to 5.6 min.", "r²SCAN single point (128 atoms, 42 k-points, cell with vacuum): 11 min on 32 vCPUs (AMD EPYC).", "r²SCAN single point with band energies, 3 runs (cell with vacuum): from 8.1 min (96 atoms, 16 k-points, bands at 11 k-points) to 22 min (128 atoms, 12 k-points, bands at 14 k-points) on 16 vCPUs (AMD EPYC), summing to 46 min.", "r²SCAN single point with band energies (16 atoms, 5×5×5 k-mesh, bands at 1 k-point): 6 s on 4 vCPUs (AMD EPYC).", "HSE06 single point with band energies (16 atoms, 5×5×5 k-mesh, bands at 1 k-point): 72 s on 16 vCPUs (AMD EPYC).", "HSE06 single point (64 atoms, 4 k-points, cell with vacuum): 23 min on 16 vCPUs (AMD EPYC).", "HSE06 single point (80 atoms, 4 k-points, cell with vacuum): 25 min on 32 vCPUs (AMD EPYC).", "Together these used 91 vCPU-hours.", "These runs were for 4 cuts of its faces together."]}}